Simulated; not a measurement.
{"formula": "Na2AgRhO4", "space_group": "P2/m", "property": "magnetocrystalline anisotropy and orbital moments", "method": {"name": "r²SCAN with spin–orbit coupling, by second variation with a local stand-in for r²SCAN's exchange–correlation kernel in the spins' response", "program": "dft", "known_error": "On 20 ferromagnetic metals in our tests, given their measured structures and orders, it had the measured easy direction for 15 and the anisotropy constant within a factor of two for 10, but another order can reverse its sign."}, "notes": ["These values belong to the calculated collinear order, which may well not be the real one, and another order would have others.", "The finest k-mesh has 1,728 points, with 111 empty bands and a smearing of 0.1 eV.", "An element's sites are numbered as they come in the structure.", "The remaining notes are on the crystal's structure and ground state.", "Without a U, r²SCAN can turn an insulating oxide or halide with moments into a metal.", "r²SCAN can give a metal moments that are too large, or that the real one lacks, and can choose the wrong order."], "caution": "The crystal's structure or ground state is in some doubt; see the notes after the results.", "structure": {"cell": {"a": 5.707, "b": 3.096, "c": 6.091, "beta": 117.74}, "sites": [["Na", "1a", 0, 0, 0], ["Na", "1h", 0.5, 0.5, 0.5], ["Ag", "1c", 0, 0, 0.5], ["Rh", "1e", 0.5, 0.5, 0], ["O", "2m", 0.4574, 0, 0.1937], ["O", "2n", 0.1106, 0.5, 0.7712]], "relaxed_in": "r²SCAN", "starting_structure": "a calculated one from the Alexandria database"}, "values": {"anisotropy_constant_MJ_per_m3": null}, "ground_state": {"method": "r²SCAN", "program": "dft", "energy_above_hull_meV_per_atom": 27, "magnetic_order": "antiferromagnetic", "kind_of_order_is_decided_in_this_method": false}, "notes_on_the_results": {"notes": ["None of the figures below is given as a value, since it is an oxide or a halide that comes out as a metal, which is often false and then spoils the anisotropy.", "Spin–orbit coupling is added to the collinear state by second variation. In r²SCAN the spin moments within atomic spheres are Ag ±0.23, Rh ±0.43, O1 ±0.10, O2 ±0.17 μB. The magnetic atoms are taken to be those of Ag and Rh.", "The easiest direction comes out as [0.73 0 1]. Spins along b cost 0.242 meV per magnetic atom more, and along [1 0 −0.30], the hardest, 0.285. The barrier between the first two is K = 0.81 MJ/m³, to within about 0.06 from the k-points and their smearing.", "Orbital moments within atomic spheres, in second variation, with the spins along [0.73 0 1] and then along b, and positive where parallel to the atom's spin: Ag 0.019 and 0.012; Rh 0.047 and 0.060; O1 0.003 and 0.010; O2 0.000 and 0.002 μB.", "In the calculated order, spins are parallel out to 3.42 Å, and opposed in all of the Ag–Rh pairs at 5.28 Å and in none at 5.56 Å. The real crystal's pattern can be another.", "The remaining notes are on the crystal's structure and ground state.", "The magnetic order is undecided, since the lowest states are too close to rank with confidence.", "The ground state leaves out spin–orbit coupling, which is strong on Rh, and can change or remove the moments, and with them the order and any gap."]}, "run_times": {"this_property": ["r²SCAN single point with force-theorem magnetic anisotropy, 2 runs (16 atoms, 216 k-points, spin-polarised): 1.9 min (1,728-point k-mesh for the non-self-consistent bands) and 2.0 min on 16 vCPUs.", "pymatgen, Ewald sums of magnetic dipoles: 1 s on 4 vCPUs (AMD EPYC).", "Together these used 62 vCPU-minutes."]}}